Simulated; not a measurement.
{"formula": "SrLaFeVO6", "space_group": "P1", "property": "relaxed structure and formation energy", "method": {"name": "r²SCAN+U (U = 2.5 eV on Fe and 1 eV on V)", "program": "dft", "known_error": "On oxides and halides with a U in our tests, it missed measured formation enthalpies by 0.03 eV per atom and volumes by 1% on average. Its competing phases and elements may have used any of our builds. Put on one zero, their energies agreed within 0.13 meV per atom in nine of ten, but about one magnetic run in fifty ended in another state."}, "notes": ["A learned potential took the relaxation's first steps, and DFT finished it. No distortion of lower symmetry was looked for, except any that an order of spins or orbitals brings, so the crystal may be unstable against one.", "The hull is built from a list of measured and predicted phases of these elements, in the same method. Most of those were relaxed by a learned potential and then loosely by DFT, which in a few left the potential's cell as it was.", "The energies of the metals with a U, and of O₂, F₂ and Cl₂, each have a shift that is fitted to measured formation enthalpies.", "A label such as Sr1 counts that element's sites, in the structure's order.", "The formation energy is relative to fcc Sr (ferromagnetic in r²SCAN, unlike the real metal; the moments lower that metal by about 8 meV per Sr atom), double hcp La, Fe's fitted energy, V's fitted energy and O₂'s fitted energy.", "Its gap is called direct or indirect in the zone of the magnetic cell, which is twice as large as the crystal's primitive cell and folds its bands.", "In our tests on oxides, the gap in r²SCAN with a U missed measured ones by 0.5 eV on average, and was about as often too wide as too narrow.", "r²SCAN+U can choose the wrong magnetic order, or give one to a crystal that really has none.", "With a U, an order of the d orbitals can distort a crystal far more than it really does."], "caution": "Some of these results are doubtful; see the notes after them.", "structure": {"cell": {"a": 5.489, "b": 5.523, "c": 12.349, "alpha": 102.62, "beta": 102.44, "gamma": 91.4}, "sites": [["Sr", "1a", 0, 0, 0], ["Sr", "1a", 0.3182, 0.3299, 0.6659], ["Sr", "1a", 0.6774, 0.6669, 0.3319], ["La", "1a", 0.1796, 0.1629, 0.3323], ["La", "1a", 0.4976, 0.4984, 0.9984], ["La", "1a", 0.806, 0.8233, 0.6659], ["Fe", "1a", 0.2461, 0.747, 0.5001], ["Fe", "1a", 0.4094, 0.9124, 0.8323], ["Fe", "1a", 0.587, 0.0825, 0.1655], ["V", "1a", 0.0871, 0.5816, 0.1659], ["V", "1a", 0.7487, 0.2454, 0.4977], ["V", "1a", 0.914, 0.4121, 0.8334], ["O", "1a", 0.005, 0.5494, 0.9991], ["O", "1a", 0.0105, 0.0148, 0.4787], ["O", "1a", 0.1198, 0.6632, 0.8106], ["O", "1a", 0.1569, 0.5984, 0.3304], ["O", "1a", 0.1931, 0.1992, 0.8525], ["O", "1a", 0.3145, 0.3197, 0.1481], ["O", "1a", 0.3436, 0.8235, 0.1864], ["O", "1a", 0.3455, 0.8784, 0.6659], ["O", "1a", 0.4916, 0.9352, 0.9997], ["O", "1a", 0.4932, 0.4892, 0.5169], ["O", "1a", 0.5142, 0.9839, 0.4799], ["O", "1a", 0.6429, 0.6407, 0.8157], ["O", "1a", 0.6635, 0.2165, 0.3348], ["O", "1a", 0.6964, 0.1755, 0.8532], ["O", "1a", 0.815, 0.3518, 0.144], ["O", "1a", 0.8316, 0.2637, 0.6665], ["O", "1a", 0.8653, 0.8608, 0.1855], ["O", "1a", 0.9753, 0.5204, 0.5218]], "relaxed_in": "r²SCAN+U (U = 2.5 eV on Fe and 1 eV on V)", "before_relaxation": {"source": "a calculated one from the Materials Project", "space_group": "I-4m2", "cell": {"a": 5.538, "c": 23.79}, "sites": [["Sr", "2a", 0, 0, 0], ["Sr", "4e", 0, 0, 0.3333], ["La", "2b", 0, 0, 0.5], ["La", "4e", 0, 0, 0.1669], ["Fe", "2c", 0, 0.5, 0.25], ["Fe", "4f", 0, 0.5, 0.0834], ["V", "2d", 0, 0.5, 0.75], ["V", "4f", 0, 0.5, 0.5829], ["O", "4f", 0, 0.5, 0.1666], ["O", "4f", 0, 0.5, 0.5007], ["O", "4f", 0, 0.5, 0.6666], ["O", "8h", 0.2549, 0.7549, 0.25], ["O", "16j", 0.244, 0.2536, 0.5829]]}}, "values": {"formation_energy_eV_per_atom": -2.883, "energy_above_hull_meV_per_atom": 34, "band_gap_eV": 1.02, "gap_is_direct": true, "least_direct_gap_eV": 1.02, "density_g_per_cm3": 6.01, "volume_Å3_per_atom": 11.86, "magnetic_order": "antiferromagnetic", "kind_of_order_is_decided_in_this_method": true, "net_moment_μB_per_formula_unit": 0.0, "dimensions_of_bonding": 3, "is_polar": true, "nearest_neighbours_Å": {"V–O": 1.84, "Fe–O": 1.97, "La–O": 2.41, "Sr–O": 2.49}, "neighbours": {"Sr1, Sr2 and Sr3": "12 O at 2.49 to 3.05 Å [distorted SrO₁₂ cuboctahedron]", "La1": "9 O at 2.42 to 2.86 Å [3 more O at 3.11 to 3.14 Å]", "La2 and La3": "12 O at 2.41 to 3.14 Å [distorted LaO₁₂ cuboctahedron]", "Fe1, Fe2 and Fe3": "6 O at 1.97 to 2.05 Å [FeO₆ octahedron, angles 86 to 93°]", "V1, V2 and V3": "6 O at 1.84 to 2.01 Å [VO₆ octahedron, angles 86 to 92°]", "O1": "2 V at 1.97 and 1.98 Å (163° apart), 2 Sr at 2.49 and 3.04 Å and 2 La at 2.73 and 2.79 Å", "O2, O3, O4, O15 and O18": "1 V at 1.87 to 1.97 Å, 1 Fe at 2.01 to 2.02 Å (V–O–Fe 159 to 162°), 1 La at 2.42 to 2.53 Å and 2 Sr at 2.67 to 2.87 Å", "O5 and O17": "1 V at 1.96 to 1.99 Å, 1 Fe at 1.99 to 2.01 Å (V–O–Fe 163 to 164°), 2 La (1 at 2.46 to 2.50 and 1 at 3.03 to 3.12 Å) and 2 Sr at 2.66 to 2.80 Å", "O6, O7, O10, O11, O12, O13 and O14": "1 V at 1.84 to 1.98 Å, 1 Fe at 2.00 to 2.05 Å (V–O–Fe 163 to 167°), 2 Sr (1 at 2.50 to 2.58 and 1 at 2.96 to 3.05 Å) and 2 La at 2.59 to 2.90 Å", "O8": "2 Fe at 1.97 Å (163° apart), 2 Sr at 2.50 and 3.03 Å and 2 La at 2.55 and 2.97 Å", "O9": "2 Fe at 1.98 and 1.99 Å (160° apart), 1 La at 2.41 Å and 2 Sr at 2.73 and 2.80 Å", "O16": "2 V at 1.99 and 2.01 Å (159° apart), 1 La at 2.43 Å and 2 Sr at 2.69 and 2.85 Å"}, "shortest_distances_of_other_pairs_Å": {"La–Fe": 3.27, "La–V": 3.3, "Sr–Fe": 3.32, "Sr–V": 3.32, "Sr–La": 3.77, "Fe–V": 3.83, "Fe–Fe": 3.9, "V–V": 3.9}, "lowest_mixture_of_other_formulas": [{"formula": "Sr3V2O8", "space_group": "R-3m", "share_of_atoms": 0.433, "formation_energy_eV_per_atom": -3.057, "structure_is_from": "the Materials Project"}, {"formula": "LaFeO3", "space_group": "Pnma", "share_of_atoms": 0.333, "formation_energy_eV_per_atom": -2.848, "structure_is_from": "the Materials Project"}, {"formula": "LaVO4", "space_group": "I4_1/amd", "share_of_atoms": 0.2, "formation_energy_eV_per_atom": -3.215, "structure_is_from": "the Materials Project"}, {"formula": "Fe", "share_of_atoms": 0.033}], "energy_above_that_mixture_meV_per_atom": 34}, "notes_on_the_results": {"notes": ["The crystal's relaxation began in space group I-4m2 with 30 atoms in the primitive cell, and didn't keep that symmetry.", "Through their 12 O, Sr1 and Sr2 each share faces with 6 La, 4 Fe and 4 V, and corners with 12 Sr. Through its 12 O, Sr3 shares faces with 5 La, 4 Fe and 4 V, an edge with 1 La, and corners with 12 Sr. Through its 9 O, La1 shares faces with 5 Sr, 1 Fe and 1 V, edges with 1 Sr, 3 Fe and 3 V, and corners with 8 La. Through their 12 O, La2 and La3 each share faces with 6 Sr, 4 Fe and 4 V, and corners with 11 La. Through its 6 O, Fe1 shares faces with 4 Sr and 2 La, edges with 2 La, and corners with 1 Fe (Fe–O–Fe 163°) and 5 V. Through its 6 O, Fe2 shares faces with 4 Sr and 4 La, and corners with 2 Fe (Fe–O–Fe 160 to 163°) and 4 V. Through its 6 O, Fe3 shares faces with 4 Sr and 3 La, an edge with 1 La, and corners with 1 Fe (Fe–O–Fe 160°) and 5 V. Through its 6 O, V1 shares faces with 4 Sr and 2 La, edges with 2 La, and corners with 5 Fe and 1 V (V–O–V 163°). Through its 6 O, V2 shares faces with 4 Sr and 3 La, an edge with 1 La, and corners with 5 Fe and 1 V (V–O–V 159°). Through its 6 O, V3 shares faces with 4 Sr and 4 La, and corners with 4 Fe and 2 V (V–O–V 159 to 163°).", "The LaVO₄ in the mixture lies 10 meV per atom below a measured form, which is in space group P2_1/c (COD 2300278).", "Another structure of this formula, one from the Materials Project in space group Pc, lies 2 meV per atom above the crystal, which counts as a tie, and has nearly the same volume.", "The lowest calculated mixture of competing phases rests on the fitted energy of Fe, with which that metal's compounds are usually off by 0.1 eV for each of its atoms, and seldom by over 0.3. Alloys and other metal-rich compounds of Fe are left out in r²SCAN+U, and one of them might lower the mixture.", "Occupations of the d shells' natural orbitals, out of 1 for each spin, with U = 2.5 eV on Fe and 1 eV on V: Fe2, majority 1.00 × 3, 0.99, 0.98 and minority 0.28, 0.23, 0.12, 0.10 × 2; Fe1, majority 1.00 × 3, 0.99 × 2 and minority 0.27, 0.23, 0.13, 0.10 × 2; Fe3, majority 1.00 × 3, 0.99 × 2 and minority 0.26, 0.23, 0.13, 0.10 × 2; V3, majority 0.97, 0.37, 0.28, 0.23, 0.22 and minority 0.31, 0.29, 0.19 × 2, 0.14. Other sites are left out.", "The electrons with a U may settle in several states, and this is the lowest that a search found in this cell. The orbitals with a U have less symmetry than the starting structure, and the atoms were free to follow."]}, "run_times": {"relaxation_and_ground_state": ["The learned potential PET-OMat, first guess at the structure, which DFT may not use (30 atoms): 8 s on 4 vCPUs (Intel Xeon).", "r²SCAN+U single point, 2 runs (30 atoms, 25 k-points, spin-polarised): 82 s to 20 min each on 4 vCPUs (AMD EPYC).", "r²SCAN+U search for the lowest filling of the orbitals, 3 runs (30 atoms, 9 k-points, spin-polarised, light settings): 8.2 to 23 min each on 4 vCPUs (AMD EPYC), summing to 41 min.", "r²SCAN+U search for the lowest filling of the orbitals (60 atoms, 4 k-points, spin-polarised, light settings): 27 s on 16 vCPUs (AMD EPYC).", "r²SCAN+U single point, 6 runs (30 atoms): from 40 s (25 k-points, spin-polarised) to 57 s (64 k-points, light settings) on 4 vCPUs (AMD EPYC), summing to 4.9 min.", "r²SCAN+U single point, 112 runs: from 17 s (30 atoms, 64 k-points, spin-polarised, light settings) to 5.1 min (60 atoms, 60 k-points, spin-polarised) on 16 vCPUs, summing to 91 min.", "r²SCAN+U relaxation, 14 runs (spin-polarised): from 29 s (30 atoms, 64 k-points, 2 steps) to 6.3 min (60 atoms, 24 k-points, 11 steps) on 16 vCPUs, summing to 41 min.", "r²SCAN+U single point with band energies, 2 runs (60 atoms, 60 k-points, spin-polarised): 2.5 min (bands at 36 k-points) and 4.6 min (bands at 59 k-points) on 16 vCPUs (AMD EPYC).", "Together these used 42 vCPU-hours."]}}